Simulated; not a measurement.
{"formula": "Fe2Pt", "space_group": "Immm", "property": "relaxed structure and formation energy", "method": {"name": "r²SCAN", "program": "dft", "known_error": "On magnetic metals in our tests, it missed measured formation enthalpies by 0.08 eV per atom and volumes by 2% on average. Its competing phases and elements may have used any of our builds. Put on one zero, their energies agreed within 0.13 meV per atom in nine of ten, but about one magnetic run in fifty ended in another state."}, "notes": ["A learned potential took the relaxation's first steps, and DFT finished it. No distortion of lower symmetry was looked for, except any that an order of spins or orbitals brings, so the crystal may be unstable against one.", "The values with spin–orbit coupling rest on a further run, with no atom moved and the spins started along c. All the others leave it out.", "The hull is built from a list of measured and predicted phases of these elements, in the same method. Most of those were relaxed by a learned potential and then loosely by DFT, which in a few left the potential's cell as it was.", "In our tests the cohesive energies of 22 transition metals missed by 0.4 eV per atom on average, and a compound carries its elements' errors in proportion.", "The states at the Fermi level are averaged over about 0.1 eV.", "The formation energy is relative to ferromagnetic bcc Fe and fcc Pt.", "r²SCAN puts the magnetic metals Cr, Fe and Co too low in energy beside many of their compounds, so one that has been made can seem unstable, most of all where that element is among its competing phases. In our tests, the formation energies of CoSb, Co₂P, Zr₂Co, HfCo₂, FeGe, FeSi and Cr₃Si lay about 0.1 to 0.2 eV per atom above measured ones, but those of Pt's alloys with Cr or Fe (CrPt₃, FePt, FePt₃ and Fe₃Pt) lay about as far below.", "r²SCAN can give a metal moments that are too large, or that the real one lacks, and can choose the wrong order."], "values": {"formation_energy_eV_per_atom": -0.22, "energy_above_hull_meV_per_atom": 32, "cohesive_energy_eV_per_atom": 5.22, "band_gap_eV": 0.0, "states_at_fermi_level_per_eV_per_atom": 0.55, "unenhanced_sommerfeld_coefficient_mJ_per_K2_per_mol_of_atoms": 1.29, "density_g_per_cm3": 12.71, "volume_Å3_per_atom": 13.36, "magnetic_order": "ferromagnetic", "kind_of_order_is_decided_in_this_method": true, "net_moment_μB_per_formula_unit": 6.46, "formation_energy_with_spin_orbit_eV_per_atom": -0.212, "band_gap_with_spin_orbit_eV": 0.0, "states_at_fermi_level_with_spin_orbit_per_eV_per_atom": 0.57, "dimensions_of_bonding": 3, "is_polar": false, "nearest_neighbours_Å": {"Fe–Fe": 2.55, "Fe–Pt": 2.64}, "neighbours": {"Fe": "7 Fe (4 at 2.55, 2 at 2.75 and 1 at 2.99 Å) and 5 Pt (4 at 2.64 and 1 at 2.84 Å)", "Pt": "10 Fe (8 at 2.64 and 2 at 2.84 Å) and 2 Pt at 2.75 Å [cuboctahedron]"}, "lowest_mixture_of_other_formulas": [{"formula": "Fe3Pt", "space_group": "Pm-3n", "share_of_atoms": 0.667, "formation_energy_eV_per_atom": -0.207, "structure_is_from": "Alexandria"}, {"formula": "FePt", "space_group": "P4/mmm", "share_of_atoms": 0.333, "formation_energy_eV_per_atom": -0.341, "structure_is_from": "the Materials Project"}], "energy_above_that_mixture_meV_per_atom": 32}, "structure": {"cell": {"a": 2.751, "b": 3.363, "c": 8.664}, "sites": [["Fe", "4i", 0, 0, 0.3275], ["Pt", "2a", 0, 0, 0]], "relaxed_in": "r²SCAN", "before_relaxation": {"source": "a calculated one from the Alexandria database", "space_group": "P-3m1", "cell": {"a": 4.188, "c": 2.641}, "sites": [["Fe", "2d", "1/3", "2/3", 0.3915], ["Pt", "1a", 0, 0, 0]]}}, "notes_on_the_results": {"notes": ["The crystal's relaxation began in space group P-3m1 with 3 atoms in the primitive cell, and didn't keep that symmetry.", "The Fe₃Pt in the mixture lies 52 meV per atom below a measured form, which is in space group Pm-3m (COD 1523353).", "Another structure of this formula, one from Alexandria in space group I4_1/amd, lies 3 meV per atom above the crystal, which counts as a tie, and has nearly the same volume."]}, "run_times": {"relaxation_and_ground_state": ["The learned potential PET-OMat, first guess at the structure, which DFT may not use (3 atoms): 8 s on 4 vCPUs (Intel Xeon).", "r²SCAN single point, 22 runs: from 5 s (3 atoms, 1,125 k-points, light settings) to 59 s (6 atoms, 1,056 k-points, spin-polarised) on 4 vCPUs (Intel Xeon), summing to 7.5 min.", "r²SCAN single point, 10 runs (spin-polarised): from 5 s (6 atoms, 750 k-points, light settings) to 21 s (12 atoms, 576 k-points, light settings) on 16 vCPUs, summing to 2.2 min.", "r²SCAN relaxation, 3 runs (3 atoms, spin-polarised): from 21 s (1,050 k-points, 6 steps) to 25 s (975 k-points, 7 steps) on 4 vCPUs (Intel Xeon), summing to 68 s.", "r²SCAN relaxation, 15 runs (spin-polarised): from 6 s (6 atoms, 480 k-points, 2 steps) to 63 s (6 atoms, 462 k-points, 18 steps) on 16 vCPUs, summing to 6.3 min.", "r²SCAN single point with band energies (3 atoms, 5,400 k-points, bands at 811 k-points, spin-polarised): 10 s on 16 vCPUs (AMD EPYC).", "r²SCAN single point with density of states (3 atoms, 3,969 k-points, spin-polarised): 16 s on 16 vCPUs (Intel Xeon).", "r²SCAN+SOC single point with density of states (3 atoms, 3,969 k-points): 32 s on 16 vCPUs (Intel Xeon).", "Together these used 3.1 vCPU-hours."]}}